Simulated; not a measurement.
{"formula": "Cs2Na2ThO4", "space_group": "C2/m", "property": "refractive index and optical absorption", "method": {"name": "r²SCAN by independent particles, moved to HSE06's gap, without excitons, local fields, phonons or spin–orbit coupling", "program": "dft", "known_error": "In our tests on 54 crystals with direct gaps over 1.2 eV, it missed the refractive index measured below the gap by 3% on average, while Abbe numbers were about a quarter too high, and absorption near the edge was often only half the measured."}, "notes": ["The onsets share the error of HSE06's gap. In our tests on 150 semiconductors to which it gave 1 to 4 eV, HSE06 missed the measured gap by 0.3 eV on average, and was up to about 1 eV too narrow in ionic ones.", "The remaining notes are on the crystal's structure and ground state.", "The gap in r²SCAN is typically 20 to 30% too narrow, by our tests.", "With spin–orbit coupling a gap in r²SCAN is usually too narrow, so it needn't be nearer the real one than the gap without."], "caution": "Some of these results are doubtful; see the notes after them.", "structure": {"cell": {"a": 13.729, "b": 3.803, "c": 9.569, "beta": 131.4}, "sites": [["Cs", "4i", 0.1627, 0, 0.7604], ["Na", "4i", 0.3474, 0, 0.6216], ["Th", "2a", 0, 0, 0], ["O", "4i", 0.199, 0, 0.2953], ["O", "4i", 0.4409, 0, 0.0847]], "relaxed_in": "r²SCAN", "starting_structure": "a calculated one from the Alexandria database"}, "values": {"refractive_index_at_long_wavelengths": 1.79, "electronic_permittivity": 3.22, "refractive_index_at_589_nm": 1.83, "refractive_index_at_589_nm_by_polarisation": {"at 3° from c": 1.79, "along b": 1.82, "nearly perpendicular to the bc plane": 1.88}, "birefringence_at_long_wavelengths": 0.078, "birefringence_at_589_nm": 0.092, "abbe_number": 28, "onset_of_direct_absorption_at_1_per_μm_eV": 4.06, "onset_above_band_gap_eV": 0.44, "onset_of_direct_absorption_at_10_per_μm_eV": 4.84, "direct_absorption_at_589_nm_per_μm": 0, "efficiency_of_an_ideal_solar_cell_0.5_μm_thick_by_direct_absorption_percent": 0.2}, "ground_state": {"method": "r²SCAN", "program": "dft", "energy_above_hull_meV_per_atom": 0, "magnetic_order": "none"}, "notes_on_the_results": {"notes": ["Every transition is moved up by 0.83 eV, which makes the least direct gap 3.67 eV, as in HSE06. The band gap in HSE06 is 3.62 eV, and without phonons nothing is absorbed between the two.", "The transition across r²SCAN's least direct gap, at Γ, is weak: its Kane energy 2|p|²/m is 0.24 eV, as a mean over polarisations. The first transition at that point whose mean Kane energy is 1 eV or more lies 0.64 eV higher.", "Direct absorption that is under 1 per μm, but can still matter in a thick piece, begins at the least direct gap of 3.67 eV.", "Some polarisation reaches 1 per μm at 3.74 eV, and at 4.31 eV all of them do, a spread of 0.57 eV. The first polarisation lies at 60° from c and the last at 6° from c, 66° apart.", "Up to 11 eV, the mean ε₂, smoothed by 0.1 eV, has peaks of 1.5 at 5.1 eV, 3.5 at 7.9 eV and 3.5 at 8.8 eV.", "Spin–orbit coupling, which is left out, narrows the least direct gap by 0.13 eV, and may move the onsets by as much."]}, "run_times": {"this_property": ["HSE06 single point with band energies (9 atoms, 60 k-points, bands at 4 k-points): 12 s on 16 vCPUs (Intel Xeon).", "r²SCAN single point with independent-particle optics (9 atoms, 96 k-points, 48-point k-mesh for the optics, 85 bands, k·p interpolation between the k-points): 78 s on 4 vCPUs (Intel Xeon).", "r²SCAN single point with independent-particle optics (9 atoms, 96 k-points, 1 k-point for the optics, 30 empty bands): 28 s on 4 vCPUs (Intel Xeon).", "Together these used 10 vCPU-minutes."]}}